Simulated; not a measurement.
{"formula": "Hf2Zr3Zn3", "space_group": "Immm", "property": "orbital make-up of the electronic states", "method": {"name": "r²SCAN, with Löwdin's projections of the states", "program": "our DFT code", "known_error": "In our tests on 61 crystals, our DFT code and VASP agreed within 0.05 eV on a centre and 1 point on a share nine times in ten, but another choice of orbitals often changes a share by 10 to 60% of itself, and typically moves a centre by 0.1 eV, or by 0.3 for an early metal's d and 0.7 for a metal's p."}, "notes": ["Our DFT code projects the states on free atoms' orbitals, made orthogonal by Löwdin's method, and our own script averages over energy, so counts and shares are approximate.", "A shell's centre is the mean energy of the middle 80% of its filled states, over all its element's atoms, and its marks are the means around their 10% and 90% points. Its count includes its share of the bonds, so a formally empty shell has one too.", "In our tests against measurement (in arXiv:1505.05245 and arXiv:2007.11150), r²SCAN put the d states of Zn and Cd 1.6 to 3.2 eV too high.", "Energies are from the Fermi level, and states are counted down to −17 eV. A shell may have gaps between its marks, so its centre is a mean and needn't be a level. Weight in a distant band can pull a mark far out, and the centre too.", "Densities of states are of both spins, and are converged to about 5%, except beside narrow peaks and in dips. Those at the Fermi level are averaged over about 0.1 eV, so beside a steep edge they take in its tail.", "The rest of the states lies in shells that aren't named, such as most elements' outer s, or in no orbital, as between the atoms. Most metals' empty p shells aren't projected on, so their neighbours' counts and shares take in part of that weight.", "These states are calculated without spin–orbit coupling, which would split Hf 5d."], "values": {"filled_shells": {"Hf 5d": {"electrons_per_atom": 3.2, "centre_eV": -1.86, "lower_mark_eV": -4.0, "upper_mark_eV": -0.5}, "Zr 4d": {"electrons_per_atom": 3.4, "centre_eV": -1.7, "lower_mark_eV": -4.7, "upper_mark_eV": -0.4}, "Zn 3d": {"electrons_per_atom": 9.9, "centre_eV": -7.37, "lower_mark_eV": -7.5, "upper_mark_eV": -7.1}}, "states_at_the_fermi_level_per_eV_per_atom": 0.59, "mean_states_per_eV_per_atom_in_ranges_from_the_fermi_level": {"−1.5 to 0 eV": 0.8, "−0.3 to 0 eV": 0.59, "0 to 0.3 eV": 0.67, "0 to 1.5 eV": 0.92}, "shares_at_the_fermi_level_percent": {"Zr 4d": 43, "Hf 5d": 29, "Zn 3d": 1, "the rest": 28}, "states_at_the_fermi_level_per_eV_per_atom_of_its_element": {"Hf 5d": 0.68, "Zr 4d": 0.68, "Zn 3d": 0.009}}, "structure": {"cell": {"a": 3.266, "b": 4.878, "c": 19.562}, "sites": [["Hf", "4i", 0, 0, 0.233], ["Zr", "2a", 0, 0, 0], ["Zr", "4j", 0.5, 0, 0.3765], ["Zn", "2c", 0.5, 0.5, 0], ["Zn", "4j", 0.5, 0, 0.1162]], "relaxed_in": "r²SCAN", "starting_structure": "a calculated one from the Alexandria database"}, "ground_state": {"method": "r²SCAN", "program": "our DFT code", "energy_above_hull_meV_per_atom": 47, "magnetic_order": "none"}, "notes_on_the_results": {"notes": ["Within 1.5 eV of the Fermi level the density of states, per eV and atom and averaged over about 0.1 eV, is highest (1.28) at +0.80 eV. Within 1.5 eV of the Fermi level it is lowest (0.55) at −0.10 eV."]}, "run_times": {"this_property": ["Our DFT code, r²SCAN single point with density of states (8 atoms, 11×11×11 k-mesh, 20×20×20 k-mesh for the density of states): 80 s on 16 vCPUs (AMD EPYC)."]}}